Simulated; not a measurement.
{"formula": "Pb2Ti3O8", "space_group": "C2/m", "property": "point defect", "of": {"defect": "Ti vacancy", "site": ["Ti", "4h", 0, 0.2591, 0.5]}, "method": {"name": "HSE06 supercell at one k-point, with the atoms held where r²SCAN+rVV10 left them after a search in PBEsol, and corrected for its size", "program": "VASP 6.6.1, with our DFT code for the band gap and the permittivities, and pydefect 0.10.1 for the correction", "known_error": "This sort of defect wasn't checked systematically, but donors' levels deeper than 0.1 eV were 0.3 eV from measured ones on average, and anion vacancies' 0.5 eV."}, "notes": ["Charges from +4 to −4 were calculated, in a supercell of 65 atoms whose images lie 9.7 Å apart. There, at one mean-value k-point, away from Γ, VASP relaxed 53 defect structures with PBEsol, and then, with r²SCAN+rVV10, the best at each charge that the defect held. A relaxation stops, often at its first step in the second functional, once it is predicted to gain under 4 meV more in the first or 8 meV in the second, and that gain is counted. One that runs out of steps may have up to 50 meV left. The size correction (after Kumagai and Oba) uses a static permittivity of 27 to 83 by axis. Of two sites it is on the one that is lowest at a charge of −4, by 0.63 eV in PBEsol. Its other charges were started only there, and on another site its levels may differ.", "Only the nearest neighbours are listed, so longer bonds may be left out.", "In such a compound of Pb and Ti, HSE06's gap may be too wide as well as too narrow, and the levels' depths err with it.", "The remaining notes are on the crystal's structure and ground state.", "The gap in r²SCAN+rVV10 is typically 20 to 30% too narrow, by our tests."], "caution": "Some of these results are doubtful; see the notes after them.", "structure": {"cell": {"a": 12.214, "b": 5.999, "c": 5.133, "beta": 109.71}, "sites": [["Pb", "4i", 0.2933, 0, 0.8368], ["Ti", "2a", 0, 0, 0], ["Ti", "4h", 0, 0.2591, 0.5], ["O", "4i", 0.0874, 0, 0.3974], ["O", "4i", 0.4022, 0, 0.5365], ["O", "8j", 0.0905, 0.2273, 0.8908]], "relaxed_in": "r²SCAN+rVV10", "starting_structure": "a calculated one, made by putting other elements into a structure from the Materials Project or the Crystallography Open Database and relaxing it with the learned potential PET-OMat"}, "values": {"host_band_gap_eV": 2.81, "stable_charges": null, "transition_levels": [{"charges": "+2/+1", "above_valence_band_eV": 0.16, "below_conduction_band_eV": 2.65}, {"charges": "+1/-1", "above_valence_band_eV": null, "below_conduction_band_eV": null}, {"charges": "-1/-2", "above_valence_band_eV": 0.51, "below_conduction_band_eV": 2.3}, {"charges": "-2/-4", "above_valence_band_eV": 0.56, "below_conduction_band_eV": 2.26}]}, "ground_state": {"method": "r²SCAN+rVV10", "program": "our DFT code", "energy_above_hull_meV_per_atom": 39, "magnetic_order": "none"}, "notes_on_the_results": {"notes": ["VASP then ran HSE06 on nine of the defect's structures and on the perfect cell, with the atoms held. Those are the states that were stable in r²SCAN or might become so, and the hybrid hasn't tested any other charge. The valence-band top is the perfect cell's highest level, moved by r²SCAN's step from its k-point to the true top, and the gap of 2.8 eV is HSE06's by our DFT code. These values leave out spin–orbit coupling, which narrows the ground state's gap by 0.06 eV.", "At a charge of 0 its lowest structure was run only without spin, between two states that have spin. So a lower state there may have been missed, and the level that skips it isn't settled.", "A hybrid can put a charge's structures and spins in another order than r²SCAN+rVV10 does, and tends to favour bonds between anions. So any other one that r²SCAN+rVV10 had relaxed was to be repeated too, if by r²SCAN+rVV10's differences of energy it would come within 0.2 eV of being stable in HSE06, within 0.5 eV at a charge that HSE06 hadn't yet run, or within 0.8 eV where it has more such bonds than r²SCAN+rVV10's choice. That added three runs, at a charge of +3, −1 and −2. For the charge of +3, a state with one more such bond lies 0.08 eV below the first one that HSE06 ran, and takes its place. r²SCAN+rVV10 had put it 0.15 eV above its own choice. For the charge of −1, a state with one more such bond lies 0.34 eV below the first one that HSE06 ran, and takes its place. r²SCAN+rVV10 had put it 0.20 eV above its own choice.", "As the Fermi level rises through the gap, the defect's charge seems to go from +2 to +1, then −1, then −2, then −4. (+2/+1) lies 0.16 eV above the valence-band top and 2.65 eV below the conduction-band bottom. (+1/−1) isn't settled, and came out 0.30 eV above the valence-band top and 2.51 eV below the conduction-band bottom. It takes more than one electron at once (negative U), and there the charge 0 lies 0.18 eV higher. (−1/−2) lies 0.51 eV above the valence-band top and 2.30 eV below the conduction-band bottom. (−2/−4) lies 0.56 eV above the valence-band top and 2.26 eV below the conduction-band bottom. It takes more than one electron at once (negative U), and there the charge −3 lies 0.32 eV higher.", "At a charge of −4, its 6 nearest O (at first 1.92 to 2.05 Å away) move about 0.35 Å outwards. At a charge of −2, its 6 nearest O (at first 1.92 to 2.05 Å away) move by 0.1 to 0.6 Å outwards. At a charge of −1, with one unpaired electron and 92% of the atoms' spin on two O, one O atom nearby moves 1.8 Å, and then has 1 O at 1.34 Å. At a charge of +1, with one unpaired electron and 90% of the atoms' spin on two O, one O atom nearby moves 1.6 Å, and then has 1 O at 1.34 Å, while one other O atom moves 0.8 Å. At a charge of +2, one O atom nearby moves 1.2 Å, and then has 1 O at 1.42 Å, while 2 other O atoms move 0.7 to 0.8 Å away from the site.", "At a charge of +3, HSE06 leaves a force of 1.4 eV/Å, net of any in the perfect cell, on an atom of a localised state that misses being stable by 0.06 eV, so that state might gain up to some tenths of an eV by relaxing.", "At a charge of +4 at least one starting structure didn't settle, or rearranged the whole cell, and is left out. At a charge of −2 or above, the vacancy's holes can bond the anions around it in many ways. So further starting structures brought those anions together, or moved one towards the empty site. The most promising new structures, if any, were also relaxed in r²SCAN+rVV10, and count where it finds them clearly lower. A still lower one isn't ruled out. That near the valence-band top, and at so high a charge, (+2/+1) may not lie in the gap at all, given the error of the correction for the cell's size."]}, "run_times": {"this_property": ["Our DFT code, r²SCAN single point, 2 runs (13 atoms): 8 s (60 k-points) and 14 s (240 k-points) on 4 vCPUs (Intel Xeon 6975P-C).", "Our DFT code, r²SCAN single point with band energies, 3 runs (13 atoms): from 10 s (60 k-points, bands at 10 k-points) to 32 s (60 k-points, bands at 116 k-points) on 4 vCPUs, summing to 56 s.", "Our DFT code, HSE06 single point (13 atoms, 60 k-points): 39 s on 16 vCPUs (AMD EPYC).", "Our DFT code, r²SCAN DFPT Γ-point phonons, permittivity and Born charges with their ground state (13 atoms, 84 k-points, further k-points of its own for the field's response): 1.9 min on 4 vCPUs (Intel Xeon Platinum 8488C).", "pydefect, finite-size charge corrections, 72 runs: 2 to 6 s each on 4 vCPUs, summing to 3.2 min.", "Its runs, timed or not, include those on the perfect crystal, and the semilocal search for the defect's structures."]}}